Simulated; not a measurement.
{"formula": "Sr3Fe2O8", "space_group": "R-3m", "property": "orbital make-up of the electronic states", "method": {"name": "r²SCAN+U (U = 2.5 eV on Fe), with Löwdin's projections of the states", "program": "our DFT code", "known_error": "In our tests on eleven compounds of Cr to Ni, VASP's U, which acts on other orbitals than our DFT code's, gave the d states 1 to 9 points more of the valence edge, in one made the lowest empty state another band's, and moved the d states' centre up by up to 0.4 eV and the anion's p down by up to 0.6 in the five where those were compared, while another choice of orbitals often changes a share by 10 to 60% of itself."}, "notes": ["Our DFT code projects the states on free atoms' orbitals, made orthogonal by Löwdin's method, and our own script averages over energy, so counts and shares are approximate.", "A shell's centre is the mean energy of the middle 80% of its filled states, over all its element's atoms, and its marks are the means around their 10% and 90% points. Its count includes its share of the bonds, so a formally empty shell has one too.", "What a shell has below the lowest energy that is counted, as in the 2s bands of N, O and F, is left out, so its count can be short.", "Energies are from the valence-band top, and states are counted down to −12 eV. A shell may have gaps between its marks, so its centre is a mean and needn't be a level. Weight in a distant band can pull a mark far out, and the centre too.", "The U lowers the filled states of the shell that it acts on and raises the empty ones, so these figures depend on its size.", "The shares of the highest filled and the lowest empty state are means over any states that are degenerate with them. Those within 0.3 eV can differ, since a flatter band nearby can outweigh that state.", "The rest of the states lies in shells that aren't named, such as most elements' outer s, or in no orbital, as between the atoms. Most metals' empty p shells aren't projected on, so their neighbours' counts and shares take in part of that weight.", "The empty d shell of Sr is projected on for the shares, and not for the counts.", "The d shell of Sr is wide enough to take in part of the neighbours' states, so its weight in the filled states can be too high.", "The remaining notes are on the crystal's structure and ground state.", "In our tests on oxides, the gap in r²SCAN with a U missed measured ones by 0.5 eV on average, and was about as often too wide as too narrow.", "r²SCAN+U can choose the wrong magnetic order, or give one to a crystal that really has none."], "caution": "The crystal's structure or ground state is in some doubt; see the notes after the results.", "structure": {"cell": {"a": 5.415, "c": 20.92}, "sites": [["Sr", "3a", 0, 0, 0], ["Sr", "6c", 0, 0, 0.2052], ["Fe", "6c", 0, 0, 0.4034], ["O", "6c", 0, 0, 0.3203], ["O", "18h", 0.1668, 0.8332, 0.1025]], "relaxed_in": "r²SCAN+U (U = 2.5 eV on Fe)", "starting_structure": "a calculated one from the Alexandria database"}, "values": {"filled_shells": {"Fe 3d": {"electrons_per_atom": 5.7, "centre_eV": -5.39, "lower_mark_eV": -6.9, "upper_mark_eV": -1.8}, "O 2p": {"electrons_per_atom": 5.0, "centre_eV": -2.95, "lower_mark_eV": -5.2, "upper_mark_eV": -1.2}}, "shares_within_0.3_eV_of_the_valence_band_top_percent": {"O 2p": 67, "Fe 3d": 26, "Sr 4d": 3, "the rest": 4}, "shares_within_0.3_eV_of_the_conduction_band_bottom_percent": {"O 2p": 56, "Fe 3d": 37, "Sr 4d": 2, "the rest": 5}, "shares_of_the_highest_filled_state_percent": {"O 2p": 70, "Fe 3d": 25, "Sr 4d": 1, "the rest": 4}, "shares_of_the_lowest_empty_state_percent": {"O 2p": 54, "Fe 3d": 38, "Sr 4d": 3, "the rest": 5}}, "ground_state": {"method": "r²SCAN+U", "program": "our DFT code", "energy_above_hull_meV_per_atom": 156, "magnetic_order": "antiferromagnetic"}, "notes_on_the_results": {"notes": ["The remaining notes are on the crystal's structure and ground state.", "The electrons with a U may settle in several states, and this is the lowest that a search found in this cell."]}, "run_times": {"this_property": ["Our DFT code, r²SCAN+U single point with density of states, 2 runs (13 atoms, 7×7×7 k-mesh, 12×12×12 k-mesh for the density of states, spin-polarised): 62 to 80 s each on 16 vCPUs (AMD EPYC).", "Of these, the runs added for the analysis of the shells (methods run: r²SCAN+U) used 21 vCPU-minutes.", "Of these, the runs added for the analysis of the band edges (methods run: r²SCAN+U) used 17 vCPU-minutes.", "A calculation may also rest on runs that weren't added for it."]}}